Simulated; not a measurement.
{"formula": "La3In2Ga4", "space_group": "C2/m", "property": "orbital make-up of the electronic states", "method": {"name": "r²SCAN, with Löwdin's projections of the states", "program": "our DFT code", "known_error": "In our tests on 61 crystals, our DFT code and VASP agreed within 0.05 eV on a centre and 1 point on a share nine times in ten, but another choice of orbitals often changes a share by 10 to 60% of itself, and typically moves a centre by 0.1 eV, or by 0.3 for an early metal's d and 0.7 for a metal's p."}, "notes": ["Our DFT code projects the states on free atoms' orbitals, made orthogonal by Löwdin's method, and our own script averages over energy, so counts and shares are approximate.", "A shell's centre is the mean energy of the middle 80% of its filled states, over all its element's atoms, and its marks are the means around their 10% and 90% points. Its count includes its share of the bonds, so a formally empty shell has one too.", "Energies are from the Fermi level, and states are counted down to −12 eV, or −17 for La 5d, In 5s, In 5p, Ga 4s and Ga 4p. A shell may have gaps between its marks, so its centre is a mean and needn't be a level. Weight in a distant band can pull a mark far out, and the centre too.", "Densities of states are of both spins, and are converged to about 5%, except beside narrow peaks and in dips. Those at the Fermi level are averaged over about 0.1 eV, so beside a steep edge they take in its tail.", "The rest of the states lies in shells that aren't named, such as most elements' outer s, or in no orbital, as between the atoms. Most metals' empty p shells aren't projected on, so their neighbours' counts and shares take in part of that weight.", "The d shell of La is wide enough to take in part of the neighbours' states, so its weight in the filled states and at the Fermi level can be too high.", "The f shell of La is empty in the free atom, so its count is mixed in from other states, and its weight in the filled states and at the Fermi level depends much on the projection.", "These states are calculated without spin–orbit coupling, which would split In 5p."], "values": {"filled_shells": {"La 5d": {"electrons_per_atom": 2.0, "centre_eV": -1.7, "lower_mark_eV": -6.3, "upper_mark_eV": -0.3}, "La 4f": {"electrons_per_atom": 0.1, "centre_eV": -1.35, "lower_mark_eV": -4.4, "upper_mark_eV": -0.2}, "In 5s": {"electrons_per_atom": 1.0, "centre_eV": -6.04, "lower_mark_eV": -8.2, "upper_mark_eV": -3.0}, "In 5p": {"electrons_per_atom": 2.1, "centre_eV": -2.22, "lower_mark_eV": -6.6, "upper_mark_eV": -0.5}, "Ga 4s": {"electrons_per_atom": 1.0, "centre_eV": -6.63, "lower_mark_eV": -8.4, "upper_mark_eV": -3.3}, "Ga 4p": {"electrons_per_atom": 2.2, "centre_eV": -2.25, "lower_mark_eV": -6.3, "upper_mark_eV": -0.6}}, "states_at_the_fermi_level_per_eV_per_atom": 0.43, "mean_states_per_eV_per_atom_in_ranges_from_the_fermi_level": {"−1.5 to 0 eV": 0.73, "−0.3 to 0 eV": 0.41, "0 to 0.3 eV": 0.46, "0 to 1.5 eV": 0.48}, "shares_at_the_fermi_level_percent": {"La 5d": 61, "Ga 4p": 21, "In 5p": 9, "La 4f": 5, "Ga 4s": 1, "the rest": 2}, "states_at_the_fermi_level_per_eV_per_atom_of_its_element": {"La 5d": 0.79, "La 4f": 0.061, "In 5s": 0.007, "In 5p": 0.18, "Ga 4s": 0.01, "Ga 4p": 0.2}}, "structure": {"cell": {"a": 11.863, "b": 4.447, "c": 8.974, "beta": 100.13}, "sites": [["La", "2a", 0, 0, 0], ["La", "4i", 0.3338, 0, 0.3322], ["In", "4i", 0.3919, 0, 0.7266], ["Ga", "4i", 0.0672, 0, 0.4101], ["Ga", "4i", 0.2839, 0, 0.9607]], "relaxed_in": "r²SCAN", "starting_structure": "a calculated one from the Alexandria database"}, "ground_state": {"method": "r²SCAN", "program": "our DFT code", "energy_above_hull_meV_per_atom": 35, "magnetic_order": "none"}, "notes_on_the_results": {"notes": ["Within 1.5 eV of the Fermi level the density of states, per eV and atom and averaged over about 0.1 eV, is highest (1.20) at the upper end of that range. Within 1.5 eV of the Fermi level it is lowest (0.19) at +0.90 eV."]}, "run_times": {"this_property": ["Our DFT code, r²SCAN single point with density of states (9 atoms, 324 k-points, 2,048-point k-mesh for the density of states): 60 s on 16 vCPUs (AMD EPYC)."]}}